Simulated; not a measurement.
{"formula": "K6MgO4", "space_group": "P6_3mc", "property": "piezoelectric response", "method": {"name": "r²SCAN, from the Berry phases and stresses of strained cells, the Born charges and the vibrations at Γ, at 0 K", "program": "dft", "known_error": "In our tests of r²SCAN on three crystals like wurtzite, d₃₃ was 2 to 20% from the measured one, and a soft crystal's coefficients, or those whose electrons' and atoms' parts largely cancel, can be much further off."}, "notes": ["The coefficients are the independent ones of one domain, in Voigt's notation, with x along a and y in the plane of a and b. e is for a held strain, and d for a free crystal. Both change sign in the inverted crystal.", "The remaining notes are on the crystal's structure and ground state.", "The gap in r²SCAN is typically 20 to 30% too narrow, by our tests."], "values": {"largest_longitudinal_e_C_per_m2": 0.17, "largest_longitudinal_d_pC_per_N": 3.7, "largest_shear_d_pC_per_N": 3.9, "size_of_hydrostatic_d_pC_per_N": 0.2, "largest_longitudinal_g_mV_m_per_N": 49.4, "largest_thickness_coupling_k2_percent": 0.6, "largest_shear_thickness_coupling_k2_percent": 0.4, "largest_clamped_film_e31f_C_per_m2": 0.12, "largest_harvesting_figure_GPa": 0.21, "e_C_per_m2": {"e15": -0.03, "e31": 0.06, "e33": -0.17}, "d_pC_per_N": {"d15": -1.5, "d31": 1.7, "d33": -3.7}, "elastic_constants_GPa": {"C11": 63.5, "C12": 27.1, "C13": 25.3, "C33": 70.1, "C44": 21.9}}, "structure": {"cell": {"a": 8.451, "c": 6.571}, "sites": [["K", "6c", 0.1444, 0.8556, 0], ["K", "6c", 0.4645, 0.5355, 0.322], ["Mg", "2b", "1/3", "2/3", 0.717], ["O", "2b", "1/3", "2/3", 0.0219], ["O", "6c", 0.2016, 0.7984, 0.6172]], "relaxed_in": "r²SCAN", "starting_structure": "a calculated one from the Materials Project"}, "ground_state": {"method": "r²SCAN", "program": "dft", "energy_above_hull_meV_per_atom": 0, "magnetic_order": "none"}, "notes_on_the_results": {"notes": ["The longitudinal e is largest in size along c, at −0.17 C/m². Of that, −0.01 comes from the electrons with the atoms held, and −0.16 from the atoms' shifts, to which the vibration at 341 cm⁻¹ (75% O and 23% Mg, by kinetic energy) gives −0.15.", "A plate's most nearly longitudinal thickness vibration has a coupling k² of up to 0.6%, with the plate's normal along c. Along it, the static permittivity with the cell held is 8.3, and the stiffness against stretching is 70 GPa. A shear thickness vibration's k² is up to 0.4%, with the normal along any direction 39° from c. Its motion is along (x, y, z) = (0.79, 0.00, −0.61) if the normal lies between x and z, with an e of 0.08 C/m² in size and a stiffness at zero field of 20.7 GPa. The static permittivity along that normal is 8.5.", "In a film that its substrate holds in the plane, the transverse coefficient e₃₁,f, which is the charge on its faces for a stretch in the plane, is up to 0.12 C/m² in size, with the film's normal along c. With that normal, e₃₁,f is +0.12 C/m² for any stretch in the plane. Of the +0.12, +0.02 comes from the electrons with the atoms held, and +0.10 from the atoms' shifts, to which the vibration at 149 cm⁻¹ (90% K, by kinetic energy) gives +0.15. The harvesting figure e₃₁,f²/ε is up to 0.21 GPa, with the normal along c, where the film's relative permittivity is 8.4.", "In size, the largest longitudinal d is 3.7 pC/N, along c. The largest voltage coefficient g of a plate with electrodes on its faces, which is d over the free crystal's permittivity, both along its normal, is 49.4 mV m/N, along c. The largest shear coefficient of any cut is 3.9 pC/N in size, with the field along any direction 39° from c, and the shear in a plane that contains the field. The hydrostatic coefficient, which is the polarisation that an equal pressure on all sides gives, is 0.2 pC/N in size. For a field along the polar axis, in whichever sense gives the larger result, the least of the three principal strain coefficients is −1.7 pC/N."]}, "run_times": {"this_property": ["r²SCAN DFPT Γ-point phonons, permittivity and Born charges with their ground state (22 atoms, 4×4×4 k-mesh, further k-points of its own for the field's response): 73 s on 16 vCPUs (AMD EPYC).", "r²SCAN single point with Berry-phase polarisation, 5 runs (22 atoms, 36 k-points): 18 to 30 s each on 4 vCPUs (AMD EPYC), summing to 1.9 min.", "Together these used 27 vCPU-minutes."]}}